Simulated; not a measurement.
{"reaction": "[AgMe]2 → 2 AgMe", "what": "Splitting the dimer of methylsilver, in the gas", "ligands": {"Me": "methyl"}, "about": "Each species is calculated as one uncharged molecule in vacuum, in its lowest form found, whatever its form in a real solid, liquid or vapour. Molecules are chosen to fill series, and some have never been made.", "series": ["Splitting the dimer of MMe, in the gas", "Splitting the dimer of AgZ, in the gas"], "method": {"program": "The DFT code, in Gaussian basis sets, with all electrons and scalar relativity (X2C).", "structures": "Shapes, conformers and spins were searched with the learned potential OrbMol-v2. The lowest few of each spin were then relaxed in PBE0-D3(BJ), which also gave the harmonic vibrations. That used x2c-TZVPPall on C and H, and the energies' basis on other atoms.", "energies": "Single points on those structures, each with a search for lower electronic states, in x2c-TZVPPall (quadruple zeta from K on) with added diffuse functions, and with no counterpoise correction. Open shells are unrestricted, and so is a singlet where that lowers it. Each species has the spin that is lowest in ωB97M-V, which is the main method. ωB97M(2) is a double hybrid. Its second-order term can fail badly for a partly filled d shell, above all in the first row.", "CCSD(T)": "On restricted Hartree–Fock orbitals, in x2c-TZVPPall, plus MP2's change on going to x2c-QZVPPall with added diffuse functions. Hf to Hg instead have cc-pwCVTZ-PP and cc-pwCVQZ-PP, with core potentials. The valence is correlated, with any shells just under it, and the rest is frozen. It isn't extrapolated to a complete basis.", "thermal_terms": "An ideal gas at 1 bar, of rigid rotors with PBE0-D3(BJ)'s unscaled harmonic vibrations. The entropy of modes under about 100 cm⁻¹ is damped by Grimme's formula. Only one conformer counts, so entropies and free energies of floppy molecules are rough. All the methods share these terms, and the spin–orbit shift.", "charges_and_bond_orders": "Intrinsic charges and spin populations come from the DFT code's own form of intrinsic atomic orbitals, and bond orders are Wiberg–Mayer indices in similar orbitals.", "spin_orbit_coupling": "Its shift is that of self-consistent two-component PBE0, in a triple-zeta basis with spin–orbit core potentials on heavy atoms. A light degenerate radical has its first-order lowering instead, and a free F, Cl or Br atom has its hydride's shift plus that lowering (an atom's from the DFT code's built-in PBE atom)."}, "check_against_measurements": "This reaction counts as unchecked, as the check had too few cases like it. On 20 measured enthalpies of splitting dimers (halides of Li, Na, K, Al, Ga, In, Sn and Fe, and Al2Me6), ωB97M-V is off by a mean of 5 kJ/mol (3.1%), and passes the marks that were set beforehand.", "check_of_the_search": "Of 139 random reactions that were searched again, with 2.5 times the effort and other random starts, 0 of 263 species and 2 of 32 saddles came out over 4 kJ/mol lower. The largest fall in a barrier was 41 kJ/mol (13%). The reaction enthalpies moved by a mean of 0.1 kJ/mol (0.04%). That leaves out 1 whose repeat hadn't ended.", "products_less_reactants": {"enthalpy_at_298_K_kJ_per_mol": {"ωB97M-V": 78.1, "PBE0-D3(BJ)": 74.1, "r²SCAN-D4": 85.6, "ωB97M(2)": 84.4, "CCSD(T)": 77.5}, "agreement": "The 5 values agree on its sign. They span 11 kJ/mol, or 15% of ωB97M-V's.", "its_parts_kJ_per_mol": {"ωB97M-V electronic energy": 80.9, "spin–orbit shift": 0.7, "PBE0-D3(BJ) zero-point energy": -1.6, "heating to 298 K": -2.0}, "PBE0-D3(BJ)_entropy_at_298_K_J_per_mol_K": 108, "ωB97M-V_Gibbs_energy_at_1_bar_kJ_per_mol": {"298 K": 46, "500 K": 22, "700 K": -2}, "D3(BJ)_dispersion's_part_of_PBE0's_value_kJ_per_mol": 9.0}, "ceilings_on_the_rate": {"method": "A rough ceiling, as no path was searched: the equilibrium constant, times the rate at which the two products would rejoin if every collision of hard spheres 5 Å across did so, and at most kT/h. A barrier to rejoining, a change of spin or the need to line up makes the real rate lower, perhaps by powers of ten. It's the forward rate alone, in the high-pressure limit, so a small molecule at a reactor's pressure can be far slower, and a surface far faster. The rates aren't checked against measurements, and an error of 10 kJ/mol changes one 8-fold at 300 °C. The methods share their entropies, whose error can be tenfold too, and isn't in the spread.", "200 °C": {"log10_of_the_rate_per_s": {"ωB97M-V": 6.6, "PBE0-D3(BJ)": 7.1, "r²SCAN-D4": 5.8, "ωB97M(2)": 6.0, "CCSD(T)": 6.7}, "spread_across_methods_in_powers_of_ten": 1.3, "in_ωB97M-V": {"set_by": "the products' parting", "ΔH_kJ_per_mol": 75, "log10_of_the_prefactor_of_exp(−ΔH/RT)_per_s": 15.0}}, "300 °C": {"log10_of_the_rate_per_s": {"ωB97M-V": 8.2, "PBE0-D3(BJ)": 8.5, "r²SCAN-D4": 7.5, "ωB97M(2)": 7.6, "CCSD(T)": 8.2}, "spread_across_methods_in_powers_of_ten": 1.0, "in_ωB97M-V": {"set_by": "the products' parting", "ΔH_kJ_per_mol": 74, "log10_of_the_prefactor_of_exp(−ΔH/RT)_per_s": 14.9}}, "400 °C": {"log10_of_the_rate_per_s": {"ωB97M-V": 9.2, "PBE0-D3(BJ)": 9.5, "r²SCAN-D4": 8.7, "ωB97M(2)": 8.8, "CCSD(T)": 9.3}, "spread_across_methods_in_powers_of_ten": 0.9, "in_ωB97M-V": {"set_by": "the products' parting", "ΔH_kJ_per_mol": 72, "log10_of_the_prefactor_of_exp(−ΔH/RT)_per_s": 14.8}}}, "species": [{"species": "[AgMe]2", "name": "methylsilver dimer", "formula": "C2H6Ag2", "spin": "singlet", "spins_tried": ["singlet", "quintet"], "starts_relaxed": {"by the learned potential": 54, "by DFT, until clearly higher": 3}, "in_PBE0-D3(BJ)": {"bonds_to_the_centre": [{"ligand": "Me", "count": 1, "binds": "bridging", "distances_Å": {"Ag–C": [2.175, 2.428]}, "sum_of_those_bonds'_orders": 0.84, "ligand's_intrinsic_charge_e": -0.39}, {"ligand": "Me", "count": 1, "distances_Å": {"Ag–C": 2.085}, "bond_order": 0.74, "relaxed_force_constant_N_per_m": 183, "ligand's_intrinsic_charge_e": -0.44}], "distance_between_the_centres_Å": 2.666, "bond_order_between_the_centres": 0.2, "centre's_charge_e": {"intrinsic": 0.46, "Bader": 0.34}, "dipole_moment_D": 4.93, "highest_filled_level_eV": -5.71, "orbital_gap_eV": 3.19, "zero_point_energy_kJ_per_mol": 183.8, "entropy_at_298_K_J_per_mol_K": 400, "strongest_harmonic_infrared_bands_[cm⁻¹,km/mol]": [[493, 33], [637, 38], [656, 89], [695, 50], [3040, 52]], "atoms_Å": "Ag 0.000 0.000 0.000; C 1.319 1.320 1.117; H 1.131 0.917 2.113; H 2.328 1.071 0.795; H 1.254 2.415 1.233; Ag 0.091 2.610 -0.533; C -0.848 3.831 -1.938; H -1.374 4.645 -1.433; H -1.570 3.264 -2.528; H -0.105 4.260 -2.613"}}, {"species": "AgMe", "name": "methylsilver", "formula": "CH3Ag", "spin": "singlet", "spins_tried": ["singlet", "triplet"], "starts_relaxed": {"by the learned potential": 21, "by DFT, until clearly higher": 9}, "in_PBE0-D3(BJ)": {"bonds_to_the_centre": [{"ligand": "Me", "count": 1, "distances_Å": {"Ag–C": 2.091}, "bond_order": 0.95, "relaxed_force_constant_N_per_m": 164, "ligand's_intrinsic_charge_e": -0.31}], "centre's_charge_e": {"intrinsic": 0.3, "Bader": 0.2}, "dipole_moment_D": 2.05, "highest_filled_level_eV": -6.26, "orbital_gap_eV": 4.38, "zero_point_energy_kJ_per_mol": 91.1, "entropy_at_298_K_J_per_mol_K": 254, "strongest_harmonic_infrared_bands_[cm⁻¹,km/mol]": [[469, 4], [682, 112], [1100, 48], [3068, 22], [3176, 7]], "atoms_Å": "Ag 0.000 0.000 0.000; C -0.598 1.220 -1.589; H -1.573 1.640 -1.346; H -0.655 0.606 -2.485; H 0.142 2.009 -1.708"}}], "notes_on_the_results": {"remarks": ["The dimer is bridged by 1 Me."]}, "run_times": ["search over shapes, conformers and spins, with the learned potential OrbMol-v2, 2 runs (5 to 10 atoms): 20 to 99 s each on 4 vCPUs (AMD EPYC).", "PBE0-D3(BJ) relaxations and vibrations, in the DFT code (10 atoms): 228 s on 16 vCPUs (AMD EPYC).", "single points in four functionals, with PBE0's charges and bond orders, in the DFT code, 2 runs (5 to 10 atoms): 44 to 106 s each on 4 vCPUs (AMD EPYC).", "PBE0-D3(BJ) relaxations and vibrations, in the DFT code (5 atoms): 106 s on 4 vCPUs (AMD EPYC).", "PBE0 single points without and with spin–orbit coupling, in the DFT code, 2 runs (5 to 10 atoms): 4 to 15 s each on 4 vCPUs (AMD EPYC).", "CCSD(T) in a triple-zeta basis, and MP2 in a quadruple-zeta one, in the DFT code (10 atoms): 81 s on 16 vCPUs (AMD EPYC).", "CCSD(T) in a triple-zeta basis, and MP2 in a quadruple-zeta one, in the DFT code (5 atoms): 8 s on 8 vCPUs (AMD EPYC)."]}